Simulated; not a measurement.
{"formula": "VRhAs", "space_group": "Pnma", "property": "surface energy and band edges", "of": {"face": "(1 0 0)", "termination": "V, with Rh at 0.73 Å beneath it as cut"}, "method": {"name": "r²SCAN on a slab, with HSE06 for the band edges that are marked so", "program": "dft", "known_error": "Magnets with a gap are untested, and on ten faces of other crystals ionisation energies were on average 0.8 eV too low in r²SCAN and 0.4 eV off in HSE06, and up to 1.7 and 1.1 too low."}, "notes": ["The slab was started in the crystal's magnetic order, and no other was tried at the face.", "The band edges given are the crystal's own.", "The surface stress is rough: in our test on one face of a metal, it went from 0.8 to 1.9 N/m with the mesh and the thickness.", "The moments are sizes, for each element's outermost atoms, however deep those lie. Each is within a sphere whose radius is about 0.4 of its atom's shortest bond, so a change in that bond at the face changes the value by that alone.", "The slab's atoms weren't shaken in DFT, so any distortion that orders the orbitals at the face may have been missed. In our tests with a U on six faces whose ions have a choice of orbitals, shaking lowered two surface energies, by 12 and 23%.", "The slab is bare and stoichiometric. A learned potential (PET-OMat) chose its cut and starting positions, from which r²SCAN relaxed it, with its middle held. A reconstruction may have been missed.", "The remaining notes are on the crystal's structure and ground state.", "r²SCAN can choose the wrong magnetic order, or give one to a crystal that really has none."], "caution": "Some of these results are doubtful; see the notes after them.", "structure": {"cell": {"a": 6.254, "b": 3.879, "c": 7.267}, "sites": [["V", "4c", 0.0299, 0.25, 0.1787], ["Rh", "4c", 0.1461, 0.25, 0.5633], ["As", "4c", 0.2538, 0.25, 0.8781]], "relaxed_in": "r²SCAN", "starting_structure": "a calculated one from the Materials Project", "slab": {"atoms": 36, "thickness_A": 18.8, "surface_cell": {"a": 3.88, "b": 7.27, "gamma": 90.0}}}, "values": {"surface_energy_J_per_m2": 1.8, "ionisation_energy_eV": 3.86, "electron_affinity_eV": 3.75, "ionisation_energy_hse06_eV": 3.71, "electron_affinity_hse06_eV": 3.46, "work_function_eV": 3.94, "gap_at_face_eV": 0.0, "tensile_surface_stress_averaged_over_directions_N_per_m": -1.5, "outer_atoms_move_out_from_slab_middle_A": {"V": -0.44}, "moment_within_spheres_of_topmost_atoms_μB": {"V": 1.95}, "their_moment_within_spheres_in_the_crystal_μB": {"V": 1.98}}, "ground_state": {"method": "r²SCAN", "program": "dft", "energy_above_hull_meV_per_atom": 0, "magnetic_order": "antiferromagnetic"}, "notes_on_the_results": {"notes": ["The slab has no gap. That may be because its faces have states of their own, but also because its d or f electrons have filled other orbitals than in the crystal, so all its values are doubtful.", "HSE06 was run on a mesh that is coarse for a slab with no gap, so its band edges are less sure.", "The cut breaks 14.2 V–As (2.66 Å) and 7.1 Rh–As (2.49 Å) bonds per nm², besides 21.3 V–Rh (2.91 to 2.98 Å), 14.2 V–V (3.26 to 3.29 Å) and 7.1 Rh–Rh (2.82 Å) contacts, for the two new faces together.", "The remaining notes are on the crystal's structure and ground state.", "Calculated moments can open a gap as narrow as this crystal's in one that is really a metal, as r²SCAN's do in TaSe₂, though a real gap may also be wider."]}, "run_times": {"this_property": ["The learned potential PET-OMat, first guess at the structure, which DFT may not use (12 atoms): 12 s on 4 vCPUs (AMD EPYC).", "The learned potential PET-OMat, screening and relaxations of candidate slabs, 3 runs (at most 96 atoms): from 62 s (1 face) to 6.1 min (13 faces) on 16 vCPUs, summing to 8.6 min.", "r²SCAN relaxation in a fixed cell, 7 runs (spin-polarised, cell with vacuum): from 84 s (24 atoms, 24 k-points, 6 steps) to 8.1 min (96 atoms, 20 k-points, 4 steps) on 16 vCPUs, summing to 27 min.", "r²SCAN relaxation in a fixed cell, 2 runs (48 atoms, spin-polarised, cell with vacuum): 8 s (9 k-points, 9 steps) and 8 s (25 k-points, 5 steps) on one H100 GPU.", "r²SCAN single point, 2 runs (spin-polarised): 7 s (12 atoms, 1,296 k-points) and 12 s (60 atoms, 48 k-points, cell with vacuum) on one H100 GPU.", "r²SCAN single point, 10 runs (spin-polarised): from 28 s (24 atoms, 18 k-points, cell with vacuum) to 11 min (96 atoms, 48 k-points, cell with vacuum) on 16 vCPUs, summing to 36 min.", "HSE06 single point with band energies (12 atoms, 54 k-points, bands at 4 k-points, spin-polarised): 89 s on 16 vCPUs (Intel Xeon).", "HSE06 single point (12 atoms, 54 k-points, spin-polarised): 1.8 min on 16 vCPUs (AMD EPYC).", "HSE06 single point with band energies, 2 runs (12 atoms, 54 k-points, spin-polarised): 81 s (bands at 8 k-points) and 95 s (bands at 7 k-points) on 16 vCPUs (AMD EPYC).", "r²SCAN single point with band energies, 2 runs (12 atoms, bands at 1 k-point, spin-polarised): 20 s (54 k-points) and 29 s (108 k-points) on 4 vCPUs (Intel Xeon).", "HSE06 single point, 3 runs (spin-polarised, cell with vacuum): from 8.4 min (24 atoms, 18 k-points) to 32 min (60 atoms, 9 k-points) on 16 vCPUs (Intel Xeon), summing to 52 min.", "Together these used 35 vCPU-hours and 34 s of an H100.", "These runs were for 3 cuts of its faces together."]}}